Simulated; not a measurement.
{"formula": "Bi2CuS3", "space_group": "P-1", "property": "effective masses", "method": {"name": "r²SCAN+rVV10 without spin–orbit coupling or phonons, as the bare bands' conductivity masses, averaged over each edge's carriers at 300 K", "program": "The DFT code and BoltzTraP2 26.3.1"}, "notes": ["A carrier's mass is the harmonic mean over directions.", "The distance to the next band is the least at one k-point, among the states within 0.1 eV of the edge.", "Spin–orbit coupling on its heavy atoms can change the masses markedly.", "Coordinates of k are in the reciprocal axes of the conventional cell.", "The remaining notes are on the crystal's structure and ground state.", "The ground state's band edges weren't searched for again with spin–orbit coupling, so its gap with that may be too wide. The ground state's two gaps alone don't show whether spin–orbit coupling has inverted the bands.", "r²SCAN+rVV10 puts Cu's and Ag's filled d levels too high, so such a compound's gap is typically 0.6 to 1.1 eV too narrow, and can close."], "caution": "Some of these results are doubtful; see the notes after them.", "values": {"electron_mass_mₑ": 0.65, "electron_masses_by_direction_mₑ": {"at 10° from b": 0.32, "at 17° from the normal to the bc plane": 0.79, "at 9° from the normal to the ab plane": 5.9}, "electron_density_of_states_mass_mₑ": 0.96, "effective_density_of_conduction_states_at_300_K_per_cm3": 2.4e+19, "conduction_bottom_at": "zone-boundary point k = (0.5, 0, 0.5)", "distance_to_the_next_conduction_band_eV": 0.21, "hole_mass_mₑ": 0.77, "hole_masses_by_direction_mₑ": {"at 15° from [11−1]": 0.47, "at 21° from the normal to the bc plane": 0.94, "at 12° from [011]": 1.4}, "hole_density_of_states_mass_mₑ": 0.77, "effective_density_of_valence_states_at_300_K_per_cm3": 1.7e+19, "valence_top_at": "Γ", "distance_to_the_next_valence_band_eV": 0.42}, "structure": {"cell": {"a": 6.75, "b": 7.409, "c": 13.277, "alpha": 91.19, "beta": 85.68, "gamma": 63.19}, "sites": [["Bi", "2i", 0.0912, 0.215, 0.4233], ["Bi", "2i", 0.0567, 0.0388, 0.8323], ["Bi", "2i", 0.2996, 0.4082, 0.9242], ["Bi", "2i", 0.3502, 0.4212, 0.3163], ["Cu", "2i", 0.2426, 0.2022, 0.6138], ["Cu", "2i", 0.3379, 0.124, 0.1438], ["S", "2i", 0.0697, 0.2322, 0.0256], ["S", "2i", 0.0673, 0.371, 0.7692], ["S", "2i", 0.2623, 0.8968, 0.6411], ["S", "2i", 0.2791, 0.4448, 0.534], ["S", "2i", 0.3376, 0.8754, 0.2311], ["S", "2i", 0.4858, 0.6912, 0.8912]], "relaxed_in": "r²SCAN+rVV10", "starting_structure": "a calculated one from the Alexandria database"}, "ground_state": {"method": "r²SCAN+rVV10", "program": "dft", "energy_above_hull_meV_per_atom": 127, "magnetic_order": "none"}, "notes_on_the_results": {"notes": ["The gap of these bands, 0.31 eV, is well under HSE06's with spin–orbit coupling, 0.54, so their edges may be other states than the real ones, or have other shapes."], "on_the_method": {"known_error": "These bands' gap is far from HSE06's, which our tests don't cover, and a light band's mass can then be off by a factor of two or more."}}, "run_times": {"this_property": ["r²SCAN+rVV10 single point with band energies, 5 runs (24 atoms, 50 k-points): from 20 s (bands at 56 k-points) to 2.2 min (bands at 320 k-points) on 16 vCPUs, summing to 6.4 min.", "BoltzTraP2, band interpolation and Boltzmann transport (24 atoms, 5 bands, 576 irreducible k-points): 5 s on 4 vCPUs (Intel Xeon).", "Together these used 1.7 vCPU-hours."]}}